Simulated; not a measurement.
{"material": "amorphous Tb₀.₆In₀.₄O₁.₅ on monolayer WSe₂", "family": "amorphous insulators on monolayer channels", "design": {"channel": "WSe2", "host": "Tb", "guest": "In", "share": 0.4, "nitrogen": 0}, "what": "one periodic stack of amorphous Tb₀.₆In₀.₄O₁.₅ and monolayer WSe₂, with two interfaces", "formula": "In20Tb30W12H8O79Se24", "method": "A stack is periodic, with one perfect trigonal prismatic sheet of 12 formula units between the two faces of a film of the insulator. The film was melted and quenched alone by the learned potential PET-MAD, with every mass set to 25 u, and four hydrogens on each face, which extra anions balance (two H₂O in an oxide). Restraints kept it within 21 Å, the anions apart, and each hydrogen on an anion near its face. That potential, with D3's dispersion, laid the sheet on the film and set the stack's height. Then r²SCAN+rVV10 relaxed its atoms for up to about eight steps at Γ, and r²SCAN at one other k-point lined up the sheet and the film's middle by the potentials at their atoms. The insulator's edges are medians over 6 cells of the glass alone, which PET-MAD quenched and r²SCAN relaxed. They are from PBE0 with 1/ε∞ of exact exchange, in one snapshot of PET-MAD's zero-point and 300 K vibrations. The sheet is cut from the 2H crystal, as r²SCAN+rVV10 relaxes that. Its edges are the free sheet's in HSE06, each moved as spin–orbit coupling moves r²SCAN's. The code is our DFT code, but for the crystal, the spin–orbit shifts and the glass's ε∞, which are VASP's.", "check_against_measurements": {"summary": "This method failed its check, against 20 barriers for holes by photoemission on MoS₂ and WS₂ of one or more layers. A change of insulator was 1.31 eV off (root mean square), where 0.5 was allowed and predicting no change gives 1.28. The values were 1.0 eV off, and the worst, one each of TiO₂ and ZnO, 2.5 eV. Three changes of channel on silica were 0.95 eV off, against 0.57. Six conduction edges by internal photoemission were from 0.4 eV too low to 1.4 eV too high. These figures are from before hydrogen was tethered to the anions in the melt. The channel's gap, which the barrier for electrons subtracts, is unchecked, as are the density, the permittivity and the bonds.", "properties": {}}, "known_limit": "Where our DFT code holds a lanthanide's 4f shell in the core, it uses pslibrary's PAW files with an added f projector. That projector was set by agreement with VASP, so a repeat in VASP isn't wholly independent.", "caveats": ["The barriers rest on the dipoles of the film's faces, which the potential and the assumed amount of hydrogen set, and the standard errors leave that out. The potential feels no long-range field, and nothing keeps a film unpolarised. So a stack's barriers are for the film's middle, between faces whose own can differ by 2 eV. An insulator that is grown on a sheet may meet it quite differently, and its screening of the sheet's gap isn't included.", "A stack has a gap if r²SCAN gives it over 0.3 eV at its one k-point. The others are averaged in, and the mean is unsound if they are the majority.", "The learned potential treated Tb as Y. DFT has Tb with its 4f shell in the core, so the edges leave out any 4f levels.", "By our own rule, a cell is partly crystallised if its cations' strongest Bragg peak is over half a perfect crystal's. Glassy ones have 0.15 to 0.4 of it, and some lie between.", "The hybrid's gaps of these glasses can miss those of real films by about 2 eV either way. Silica's is 9.9 eV against a measured 8.9 (Afanas'ev and Stesmans, 2000).", "The quick quench leaves defects in some films, such as molecules of water, or silicon with under four anions."], "this_stack": {"electron_barrier_ev": 0.648, "hole_barrier_ev": 1.844, "r2scan_gap_at_one_k_point_ev": 2.14}, "mean_of_all_stacks": {"electron_barrier_ev": 1.053, "hole_barrier_ev": 1.439, "percent_with_a_gap": 93.75}, "partly_crystallised": false, "strongest_bragg_peak_of_the_cations": 0.282, "closest_pair_across_without_hydrogen": {"atoms": "Se–O", "angstrom": 2.89}, "hydrogens_on_no_anion": 0, "oxygens_with_two_or_more_hydrogens": 0, "quench_ps": 15.3, "structure_from_learned_potential": {"lattice_angstrom": [[11.424, 0.0, 0.0], [-5.712, 9.894, 0.0], [0.0, 0.0, 24.417]], "sites_fractional": [["W", 0.1551, 0.6424, 0.0559], ["Se", 0.8218, 0.3081, 0.9868], ["Se", 0.8213, 0.3065, 0.1226], ["W", 0.3221, 0.9754, 0.0552], ["Se", 0.989, 0.6424, 0.9873], ["Se", 0.988, 0.6419, 0.1242], ["W", 0.1563, 0.1438, 0.0541], ["Se", 0.8229, 0.8087, 0.9879], ["Se", 0.8218, 0.8095, 0.1234], ["W", 0.3217, 0.4769, 0.0553], ["Se", 0.9885, 0.1421, 0.9864], ["Se", 0.9902, 0.1426, 0.1226], ["W", 0.4888, 0.81, 0.0558], ["Se", 0.1553, 0.4768, 0.9872], ["Se", 0.1545, 0.4753, 0.1237], ["W", 0.4884, 0.3088, 0.0547], ["Se", 0.1547, 0.9748, 0.9871], ["Se", 0.1572, 0.978, 0.1223], ["W", 0.6556, 0.6432, 0.0556], ["Se", 0.3234, 0.3119, 0.9865], ["Se", 0.3221, 0.3102, 0.1227], ["W", 0.8223, 0.9762, 0.0551], ["Se", 0.4892, 0.6436, 0.9875], ["Se", 0.4883, 0.6427, 0.1236], ["W", 0.6546, 0.1412, 0.0551], ["Se", 0.3216, 0.8087, 0.9876], ["Se", 0.3223, 0.8096, 0.1242], ["W", 0.8237, 0.4751, 0.0552], ["Se", 0.4883, 0.141, 0.9873], ["Se", 0.4884, 0.1429, 0.1231], ["W", 0.9892, 0.8087, 0.0556], ["Se", 0.6577, 0.4778, 0.9876], ["Se", 0.6561, 0.4743, 0.1222], ["W", 0.9893, 0.309, 0.0549], ["Se", 0.6556, 0.9757, 0.9874], ["Se", 0.6562, 0.9764, 0.1236], ["In", 0.4418, 0.123, 0.3019], ["Tb", 0.0038, 0.4954, 0.4358], ["In", 0.8521, 0.9536, 0.2831], ["O", 0.0568, 0.7837, 0.8583], ["O", 0.3341, 0.3614, 0.3436], ["In", 0.8141, 0.7031, 0.612], ["O", 0.6619, 0.8153, 0.254], ["O", 0.8585, 0.3915, 0.5163], ["O", 0.4232, 0.9449, 0.3471], ["O", 0.2303, 0.4205, 0.2584], ["O", 0.5367, 0.7309, 0.551], ["Tb", 0.4408, 0.0011, 0.6089], ["Tb", 0.3591, 0.1848, 0.5221], ["O", 0.866, 0.0791, 0.4936], ["In", 0.1161, 0.8443, 0.5179], ["Tb", 0.1684, 0.2029, 0.2834], ["In", 0.5252, 0.9614, 0.7346], ["Tb", 0.143, 0.0206, 0.4029], ["In", 0.0998, 0.9782, 0.8287], ["O", 0.2118, 0.9803, 0.7622], ["O", 0.9907, 0.7013, 0.7537], ["O", 0.8339, 0.8858, 0.5806], ["O", 0.1736, 0.2223, 0.6942], ["O", 0.6645, 0.119, 0.785], ["Tb", 0.053, 0.0434, 0.63], ["Tb", 0.1727, 0.3945, 0.768], ["O", 0.9801, 0.8582, 0.4583], ["O", 0.1596, 0.5245, 0.3712], ["O", 0.6719, 0.5133, 0.5837], ["O", 0.8587, 0.3853, 0.6383], ["O", 0.0437, 0.2347, 0.6006], ["Tb", 0.8615, 0.118, 0.4006], ["O", 0.3116, 0.3418, 0.5557], ["In", 0.7559, 0.5009, 0.5062], ["O", 0.4809, 0.849, 0.6546], ["O", 0.599, 0.5839, 0.3619], ["O", 0.3868, 0.2504, 0.2514], ["O", 0.854, 0.0257, 0.698], ["O", 0.0685, 0.169, 0.3691], ["O", 0.5149, 0.1278, 0.6903], ["O", 0.5413, 0.1975, 0.5685], ["In", 0.1844, 0.7434, 0.8046], ["Tb", 0.5278, 0.7151, 0.831], ["O", 0.548, 0.3084, 0.8729], ["O", 0.889, 0.3134, 0.3519], ["Tb", 0.3522, 0.7393, 0.5238], ["O", 0.2555, 0.2286, 0.4504], ["O", 0.8021, 0.4949, 0.4186], ["O", 0.4535, 0.312, 0.7748], ["Tb", 0.8538, 0.1074, 0.785], ["Tb", 0.6395, 0.2965, 0.7912], ["In", 0.2728, 0.7392, 0.3651], ["Tb", 0.8055, 0.8291, 0.7341], ["O", 0.958, 0.1681, 0.26], ["O", 0.0939, 0.6251, 0.665], ["In", 0.2653, 0.3798, 0.6335], ["Tb", 0.6376, 0.3396, 0.638], ["Tb", 0.5383, 0.5079, 0.7249], ["O", 0.9555, 0.8409, 0.6685], ["O", 0.4526, 0.3584, 0.6597], ["O", 0.0205, 0.9569, 0.2382], ["Tb", 0.7113, 0.1537, 0.524], ["O", 0.0432, 0.2431, 0.8304], ["O", 0.4014, 0.5255, 0.4496], ["In", 0.8136, 0.8694, 0.4948], ["O", 0.1335, 0.5544, 0.7758], ["O", 0.048, 0.3333, 0.456], ["O", 0.6912, 0.6491, 0.794], ["In", 0.7078, 0.3017, 0.3809], ["O", 0.5391, 0.3717, 0.4894], ["Tb", 0.1368, 0.8304, 0.6889], ["Tb", 0.4803, 0.3867, 0.4067], ["Tb", 0.7573, 0.4887, 0.2514], ["O", 0.8728, 0.6423, 0.3048], ["Tb", 0.4448, 0.5338, 0.2873], ["O", 0.2016, 0.1531, 0.8719], ["Tb", 0.9356, 0.4886, 0.7269], ["O", 0.9486, 0.8966, 0.3436], ["O", 0.6534, 0.3034, 0.2981], ["O", 0.2497, 0.8231, 0.5782], ["In", 0.3765, 0.3201, 0.8519], ["Tb", 0.7771, 0.1989, 0.2662], ["O", 0.2437, 0.0242, 0.6419], ["Tb", 0.0904, 0.2155, 0.5155], ["In", 0.8635, 0.6437, 0.8231], ["O", 0.8972, 0.4118, 0.238], ["O", 0.7041, 0.4409, 0.7186], ["O", 0.6105, 0.5612, 0.2319], ["O", 0.7311, 0.8621, 0.4158], ["O", 0.3774, 0.4892, 0.8205], ["O", 0.6617, 0.6994, 0.6671], ["In", 0.464, 0.004, 0.4333], ["In", 0.2082, 0.3732, 0.4038], ["O", 0.4305, 0.7016, 0.3291], ["O", 0.4044, 0.7867, 0.4348], ["O", 0.2452, 0.5524, 0.5962], ["Tb", 0.8795, 0.2045, 0.6533], ["O", 0.6759, 0.8269, 0.8897], ["O", 0.947, 0.6781, 0.5599], ["O", 0.953, 0.2985, 0.7345], ["Tb", 0.0727, 0.4545, 0.2867], ["In", 0.2979, 0.6656, 0.6726], ["Tb", 0.3337, 0.1648, 0.7104], ["Tb", 0.8216, 0.7037, 0.389], ["O", 0.6203, 0.8529, 0.7638], ["In", 0.5483, 0.8942, 0.292], ["In", 0.5323, 0.7087, 0.4071], ["O", 0.552, 0.0545, 0.2493], ["O", 0.6974, 0.0653, 0.6059], ["O", 0.6816, 0.1423, 0.4333], ["O", 0.9124, 0.9487, 0.8075], ["Tb", 0.0331, 0.5421, 0.58], ["O", 0.7366, 0.0319, 0.327], ["O", 0.1261, 0.0463, 0.5449], ["O", 0.2845, 0.9946, 0.4668], ["O", 0.8343, 0.4534, 0.8163], ["O", 0.1774, 0.6934, 0.2727], ["O", 0.3386, 0.5177, 0.7026], ["O", 0.4924, 0.2013, 0.3879], ["O", 0.1297, 0.6398, 0.4961], ["O", 0.7077, 0.6518, 0.481], ["O", 0.2298, 0.042, 0.3193], ["Tb", 0.505, 0.5313, 0.5314], ["O", 0.1082, 0.768, 0.3778], ["O", 0.5024, 0.9685, 0.5197], ["Tb", 0.0712, 0.8219, 0.2958], ["O", 0.3645, 0.7808, 0.8481], ["O", 0.3142, 0.817, 0.7331], ["In", 0.6499, 0.8584, 0.6161], ["H", 0.2368, 0.7185, 0.2414], ["H", 0.0061, 0.9524, 0.1992], ["H", 0.4202, 0.264, 0.2144], ["H", 0.651, 0.6609, 0.2316], ["H", 0.3666, 0.8132, 0.8848], ["H", 0.7671, 0.8696, 0.8753], ["H", 0.0866, 0.2068, 0.8544], ["H", 0.5572, 0.2842, 0.9098]]}, "structure_after_r2scan": {"lattice_angstrom": [[11.424, 0.0, 0.0], [-5.712, 9.894, 0.0], [0.0, 0.0, 24.417]], "sites_fractional": [["W", 0.2053, 0.6627, 0.0534], ["Se", 0.873, 0.3292, 0.984], ["Se", 0.8739, 0.3284, 0.1208], ["W", 0.3728, 0.9977, 0.0537], ["Se", 0.0402, 0.6636, 0.9846], ["Se", 0.0392, 0.663, 0.1223], ["W", 0.2049, 0.1617, 0.0527], ["Se", 0.8732, 0.8301, 0.9846], ["Se", 0.8707, 0.8285, 0.1211], ["W", 0.3717, 0.4981, 0.0535], ["Se", 0.0391, 0.1622, 0.9841], ["Se", 0.04, 0.1638, 0.1214], ["W", 0.5409, 0.8314, 0.0534], ["Se", 0.2058, 0.4973, 0.9842], ["Se", 0.2046, 0.4962, 0.122], ["W", 0.5404, 0.33, 0.0525], ["Se", 0.2056, 0.9955, 0.9846], ["Se", 0.2063, 0.9966, 0.1219], ["W", 0.7046, 0.6635, 0.053], ["Se", 0.3716, 0.3309, 0.9852], ["Se", 0.3727, 0.3302, 0.1205], ["W", 0.8724, 0.997, 0.053], ["Se", 0.5372, 0.6627, 0.985], ["Se", 0.5386, 0.6646, 0.1216], ["W", 0.706, 0.1631, 0.053], ["Se", 0.373, 0.831, 0.9859], ["Se", 0.373, 0.8303, 0.122], ["W", 0.875, 0.4962, 0.053], ["Se", 0.5391, 0.1617, 0.9847], ["Se", 0.5402, 0.165, 0.1219], ["W", 0.0396, 0.8294, 0.0534], ["Se", 0.7095, 0.499, 0.9851], ["Se", 0.7076, 0.4961, 0.1207], ["W", 0.04, 0.3294, 0.0525], ["Se", 0.7067, 0.9977, 0.9845], ["Se", 0.707, 0.9979, 0.1222], ["In", 0.4269, 0.1173, 0.3031], ["Tb", 0.985, 0.4832, 0.436], ["In", 0.8418, 0.9568, 0.2817], ["O", 0.0448, 0.7791, 0.8589], ["O", 0.3182, 0.3558, 0.3447], ["In", 0.7975, 0.6935, 0.6117], ["O", 0.6563, 0.8254, 0.2473], ["O", 0.8426, 0.3819, 0.5168], ["O", 0.41, 0.9377, 0.346], ["O", 0.2155, 0.4139, 0.2571], ["O", 0.5267, 0.7265, 0.5507], ["Tb", 0.4215, 0.9891, 0.6108], ["Tb", 0.3454, 0.1732, 0.5214], ["O", 0.8485, 0.067, 0.494], ["In", 0.0986, 0.8305, 0.5167], ["Tb", 0.1555, 0.1992, 0.2843], ["In", 0.5149, 0.952, 0.7354], ["Tb", 0.1307, 0.0101, 0.4018], ["In", 0.0892, 0.9748, 0.8322], ["O", 0.2004, 0.9611, 0.7672], ["O", 0.9493, 0.6972, 0.7502], ["O", 0.8191, 0.8762, 0.5803], ["O", 0.1569, 0.2032, 0.6919], ["O", 0.6533, 0.1125, 0.785], ["Tb", 0.041, 0.0341, 0.6288], ["Tb", 0.1586, 0.4071, 0.7757], ["O", 0.9628, 0.8493, 0.4571], ["O", 0.142, 0.5168, 0.3709], ["O", 0.654, 0.5033, 0.5846], ["O", 0.8429, 0.3792, 0.6402], ["O", 0.0294, 0.2301, 0.5999], ["Tb", 0.8448, 0.1063, 0.4009], ["O", 0.2949, 0.3275, 0.5569], ["In", 0.7412, 0.4936, 0.507], ["O", 0.4695, 0.8402, 0.655], ["O", 0.5853, 0.5762, 0.3595], ["O", 0.3904, 0.2726, 0.2557], ["O", 0.8483, 0.0191, 0.6997], ["O", 0.0543, 0.1623, 0.3694], ["O", 0.4998, 0.1192, 0.6917], ["O", 0.5267, 0.1864, 0.5693], ["In", 0.1875, 0.7574, 0.8078], ["Tb", 0.5317, 0.717, 0.8339], ["O", 0.5371, 0.3162, 0.8758], ["O", 0.8703, 0.3047, 0.3533], ["Tb", 0.3386, 0.7311, 0.5232], ["O", 0.2429, 0.2212, 0.4503], ["O", 0.7848, 0.4868, 0.4187], ["O", 0.4326, 0.3035, 0.7772], ["Tb", 0.843, 0.0992, 0.7853], ["Tb", 0.6203, 0.2862, 0.7941], ["In", 0.2563, 0.731, 0.3624], ["Tb", 0.8036, 0.8173, 0.7348], ["O", 0.946, 0.1772, 0.2621], ["O", 0.0796, 0.6107, 0.6682], ["In", 0.2484, 0.3668, 0.6351], ["Tb", 0.6211, 0.3294, 0.6392], ["Tb", 0.5211, 0.5005, 0.7269], ["O", 0.9444, 0.8333, 0.6652], ["O", 0.4353, 0.349, 0.6613], ["O", 0.0195, 0.9736, 0.2369], ["Tb", 0.6957, 0.1438, 0.526], ["O", 0.0328, 0.2385, 0.8334], ["O", 0.3867, 0.5183, 0.4499], ["In", 0.7935, 0.8569, 0.4946], ["O", 0.1078, 0.5594, 0.7845], ["O", 0.0314, 0.3236, 0.4564], ["O", 0.6738, 0.6407, 0.7963], ["In", 0.6895, 0.2902, 0.3846], ["O", 0.525, 0.3634, 0.4908], ["Tb", 0.1195, 0.8159, 0.6901], ["Tb", 0.4685, 0.3809, 0.4071], ["Tb", 0.7321, 0.48, 0.2552], ["O", 0.8605, 0.6384, 0.305], ["Tb", 0.4283, 0.521, 0.2851], ["O", 0.1947, 0.1484, 0.8755], ["Tb", 0.9135, 0.4826, 0.7298], ["O", 0.9361, 0.8935, 0.3406], ["O", 0.6348, 0.2936, 0.3024], ["O", 0.2287, 0.803, 0.5811], ["In", 0.363, 0.3218, 0.8542], ["Tb", 0.7549, 0.192, 0.2666], ["O", 0.2311, 0.0106, 0.6429], ["Tb", 0.075, 0.2027, 0.5147], ["In", 0.8494, 0.6383, 0.8255], ["O", 0.8723, 0.4053, 0.2378], ["O", 0.6829, 0.4285, 0.7217], ["O", 0.6012, 0.5661, 0.2277], ["O", 0.7158, 0.8525, 0.4142], ["O", 0.3658, 0.4929, 0.8244], ["O", 0.6484, 0.691, 0.6689], ["In", 0.447, 0.9919, 0.4331], ["In", 0.194, 0.3675, 0.4047], ["O", 0.4169, 0.6941, 0.3259], ["O", 0.3871, 0.776, 0.4331], ["O", 0.2349, 0.5435, 0.5951], ["Tb", 0.8696, 0.1995, 0.6552], ["O", 0.6898, 0.8223, 0.8919], ["O", 0.9288, 0.6656, 0.5594], ["O", 0.9447, 0.298, 0.7371], ["Tb", 0.049, 0.436, 0.2868], ["In", 0.2869, 0.6584, 0.6703], ["Tb", 0.3173, 0.1526, 0.7125], ["Tb", 0.8088, 0.6999, 0.3878], ["O", 0.6184, 0.8522, 0.7656], ["In", 0.533, 0.8872, 0.2898], ["In", 0.5159, 0.6999, 0.4048], ["O", 0.5322, 0.048, 0.2477], ["O", 0.6846, 0.0574, 0.6087], ["O", 0.6641, 0.1292, 0.4348], ["O", 0.9025, 0.9419, 0.8098], ["Tb", 0.0205, 0.5339, 0.5809], ["O", 0.7191, 0.0237, 0.3268], ["O", 0.1122, 0.0334, 0.5438], ["O", 0.2678, 0.9808, 0.467], ["O", 0.8136, 0.4458, 0.8198], ["O", 0.1585, 0.6799, 0.273], ["O", 0.3148, 0.5055, 0.7051], ["O", 0.4727, 0.1886, 0.3912], ["O", 0.1131, 0.6343, 0.4951], ["O", 0.6893, 0.6412, 0.4807], ["O", 0.2186, 0.0407, 0.3164], ["Tb", 0.4861, 0.5208, 0.5329], ["O", 0.1014, 0.7786, 0.3748], ["O", 0.4835, 0.9574, 0.5208], ["Tb", 0.0586, 0.8193, 0.292], ["O", 0.3706, 0.7948, 0.8473], ["O", 0.3039, 0.807, 0.7328], ["In", 0.6384, 0.8508, 0.6171], ["H", 0.2219, 0.7024, 0.2433], ["H", 0.0074, 0.9786, 0.1981], ["H", 0.4088, 0.2728, 0.2171], ["H", 0.6386, 0.6655, 0.2285], ["H", 0.3832, 0.8408, 0.8819], ["H", 0.777, 0.8716, 0.8735], ["H", 0.0758, 0.2028, 0.8577], ["H", 0.5917, 0.3645, 0.9071]]}, "definitions": "The barrier for holes is the channel's valence edge less the insulator's, and that for electrons is the insulator's conduction edge less the channel's. By our own rule, the glass's valence edge passes over one filled level for every 20 anions, which in oxides usually puts it 0.2 to 0.7 eV under the highest, and with nitrogen can put it further. Its conduction edge passes over up to as many empty levels that are spread over fewer than ten atoms.", "run_times": ["r²SCAN and HSE06 on the channel in our DFT code, 2 runs (3 to 12 atoms): 24 to 45 s each on 16 vCPUs (AMD EPYC, Intel Xeon).", "melt, quench and vibrations of the glass with PET-MAD, 6 runs (100 atoms): 1,605 to 2,419 s each on 4 vCPUs (AMD EPYC).", "r²SCAN relaxation of the glass in our DFT code, 6 runs (100 atoms): 94 to 527 s each on 16 vCPUs (AMD EPYC).", "levels of the glass in our DFT code, once with HSE06 and twice with dielectric-dependent PBE0, 6 runs (100 atoms): 306 to 399 s each on 16 vCPUs (AMD EPYC, Intel Xeon).", "melt and quench of the film with PET-MAD, 16 runs (137 atoms): 2,059 to 2,475 s each on 4 vCPUs (AMD EPYC).", "relaxation of the sheet on the film with PET-MAD and D3, 16 runs (173 atoms): 570 to 3,611 s each on 4 vCPUs (AMD EPYC).", "r²SCAN+rVV10 relaxation of the stack in our DFT code, 16 runs (173 atoms): 100 to 329 s each on 16 vCPUs (AMD EPYC, Intel Xeon)."]}